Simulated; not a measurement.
{"formula": "SrRuO3", "space_group": "R-3c", "property": "Bader charges", "method": {"name": "r²SCAN, with Bader's analysis of the density", "program": "our DFT code", "known_error": "In our tests on over 100 crystals, our DFT code's and VASP's mean charges of an element differed by 0.01 e in the median, and by about 0.3 e at most, in perchlorates, where our DFT code's match a calculation with all the electrons."}, "notes": ["A Bader charge is not an oxidation state: in a salt it's usually smaller, and in an alloy it also counts how the atoms share the space.", "Our own script averages the atoms' charges, and gives any maximum of the density on a bond between two like atoms of a non-metal or metalloid to those atoms.", "Electrons between the atoms, as in an electride, count as an atom's unless the density has a maximum there.", "The remaining notes are on the crystal's structure and ground state.", "Without a U, r²SCAN can turn an insulating oxide or halide with moments into a metal.", "r²SCAN can give a metal moments that are too large, or that the real one lacks, and can choose the wrong order."], "caution": "The crystal's structure or ground state is in some doubt; see the notes after the results.", "values": {"mean_charges_e": {"Sr": 1.63, "Ru": 1.84, "O": -1.16}, "mean_basin_volumes_Å3": {"Sr": 15.3, "Ru": 10.4, "O": 11.7}}, "structure": {"cell": {"a": 5.598, "c": 13.414}, "sites": [["Sr", "6a", 0, 0, 0.25], ["Ru", "6b", 0, 0, 0], ["O", "18e", 0.4471, 0, 0.25]], "relaxed_in": "r²SCAN", "starting_structure": "a calculated one from the Open Quantum Materials Database"}, "ground_state": {"method": "r²SCAN", "program": "our DFT code", "energy_above_hull_meV_per_atom": 0, "magnetic_order": "ferromagnetic"}, "notes_on_the_results": {"notes": ["The remaining notes are on the crystal's structure and ground state.", "The crystal's relaxation began in space group C2/c with 10 atoms in the primitive cell, and ended within 0.03 Å of the higher symmetry of space group R-3c.", "The ground state leaves out spin–orbit coupling, which is strong on Ru, and can change or remove the moments, and with them the order and any gap."]}, "run_times": {"this_property": ["Our DFT code, r²SCAN single point with Bader charges (10 atoms, 9×9×9 k-mesh, spin-polarised): 25 s on 16 vCPUs (AMD EPYC)."]}}